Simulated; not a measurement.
{"defect": "interstitial H", "place": "3.2 Å into the amorphous SiO₂ from interface 1, GaN(1-100) under SiO₂", "stack": "SiO₂ on GaN(1-100)", "series": ["interstitial H in a stack of SiO₂ on GaN(1-100), by its depth at interface 1, GaN(1-100) under SiO₂"], "model": "The clean cell has 269 atoms and is 12.7 × 10.4 Å in the plane. It repeats 13 Å of GaN and 12 Å of amorphous SiO₂, with no vacuum. In the plane the GaN has r²SCAN's lattice constant (a = 3.184 Å). The film is one small, fully bonded network of about 2.2 g/cm³, which stands in for the glass. Each face has seven Ga–O and seven N–Si bonds to the film. The cell is one of 48 networks that were annealed by switching bonds under a model of springs, with four H atoms on chosen sorts of site. The learned potential PET-MAD relaxed the lowest, and r²SCAN chose among eight for a low energy, a clean gap, a small field in the channel and a usual density. The cell was aged until 47 anneals and pushes with PET-MAD proposed nothing that r²SCAN put 0.01 eV lower. r²SCAN then relaxed its atoms and its period. A real interface has many local structures, and this is only one.", "method": "Plane-wave PAW DFT in our DFT code, with waves that fade out about a cutoff of 510 eV and end at 561, the one k-point (¼, ¼, ¼) and 0.01 eV of Gaussian smearing. The meta-GGA r²SCAN and the screened hybrid HSE06 each relaxed all the atoms, at a fixed lattice. The learned potential PET-MAD, which knows no charge, relaxed 74 starts near this site and proposed 24 forms. Rough neutral single points, and then the relaxed states' orbitals, suggested which charges could be stable with the Fermi level between about -1.0 and 4.8 eV on HSE06's scale below. No charge past ±4 was tried, nor past ±2 in a cell that differs from the clean one only by an O atom or an added H. r²SCAN relaxed the likeliest forms, and some that were built by rule, with the charge +1, 0 or −1. In each charge that it held, it also relaxed any new form among the lowest two that another learned potential found from those forms and 32 or more distortions. That search had two rounds, whose starts and forms are counted together, repeats included. The second had more and other distortions, and handed up to twice as many forms to r²SCAN. At the last, a lower form also counted if its spin lay on atoms further out, of any element, that the defect's own rebonding had left short of a bond. At the last, one or more charges were also relaxed from the next charge's atoms. HSE06 relaxed the lowest of them and further starts, with the charge +1, 0 or −1. Each charge's lowest state was then solved again, in every functional, with a free spin and a search for lower electronic states. A charge counts only if it stays at the defect. Its periodic images are removed by this study's own solution of Komsa and Pasquarello's model, with a Gaussian charge and a fitted dipole between layers of calculated permittivity, lined up at the far atoms. As a check, HSE06 relaxed each state again in a cell of twice the area, without that search. A layer's band edges are calculated apart, in the same functional on a k-mesh, and lined up by the potential at its inner atoms. They are the bulk material's, and lack a thin layer's confinement, though a monolayer's are those of the lone sheet. A crystal's have r²SCAN's shift from spin–orbit coupling, which nothing else has, and a glass's lie in the tails of its bands. No energy has vibrations or temperature.", "known_errors": "Against 10 measured levels of dangling bonds at Si and SiC under SiO₂, HSE06 was 0.58 eV off on average (28% of the gap). That failed our check, as it did no better between like cases than predicting no change. On Si its +1/0 levels were on average 0.31 eV too low (28%), and its 0/−1 levels 0.13 eV too high (12%). On SiC those of a C adatom over a second-layer C, which may not be the measured centre, were 2.01 eV too high (62%). On the hollow site, which was tried afterwards, its +1/0 level was 0.43 eV too low (13%), and its 0/−1 level 0.92 eV too high (28%). Against 46 measured levels of main-group defects in bulk crystals, placed in the middle of such stacks' channels, HSE06 gave a value for 43, and was 0.13 eV off on average (7% of the gap). That missed our marks, but beat predicting no change between like cases. Against 24 measured levels of transition metals placed likewise, HSE06 was 0.18 eV off on average (13% of the gap). That passed our check. Against 9 measured levels in insulators, which are less surely assigned, HSE06 gave a value for 7, and was 0.54 eV off on average (8% of the insulator's calculated gap), mostly too low. That missed our marks, but beat predicting no change between like cases. Against 36 measured valence offsets at insulators, HSE06 was 0.73 eV off on average (36% of their size), mostly too low. That missed our marks, but beat predicting no change between like cases. HSE06's isotropic hyperfine couplings were a median of 22% from 9 measured ones. That missed our marks, but beat predicting no change between like cases. A 4×4 k-mesh moved r²SCAN's formation energies of seven defects by up to 0.03 eV (about 1%) in a stack on Si that is 12 Å wide, and a Si vacancy's by 0.18 eV (about 5%) in one of 11 Å. The search for forms had one round unless the method says two, and it can miss a lower one, above all in a glass. After one round, a harder search put some charge over 0.1 eV lower in r²SCAN in 18 of 70 random defects, by 0.55 eV on average (19% of those formation energies) and up to 1.3. After two, a third round did so in 8 of 50 others, by 0.47 eV on average (23% of those formation energies) and up to 1.0. A state with fewer than two unpaired electrons had our DFT code's light search for lower electronic states, and its standard one lowered none of 180 such states. In 139 defects, VASP's r²SCAN levels on the same structures differed by 0.02 eV on average (0.8% of the first layer's HSE06 gap).", "notes": ["In HSE06's charge 0 and −1 the defect's rebonding has left N160 short of a bond, about 5 Å away and 1.1 Å into the GaN from interface 1, GaN(1-100) under SiO₂. In charge 0 an unpaired electron is centred there. A carrier on such an atom counts as staying at the defect, but the place given and the model of the images don't follow it there. ", "The defect may have further levels in its own layer's wider gap, since a charge whose orbital lies in the bands of GaN can't be kept on it here.", "In charge +1 it lies 1.6 Å into the amorphous SiO₂ from interface 1, GaN(1-100) under SiO₂.", "At a level outside the gap of GaN, one of the two charges would in time give its carrier to those bands. It stays at the defect here, since this thin cell's gap is wider or its own atoms hold it."], "conventions": "Edges, levels and orbitals count from each functional's own valence edge of GaN, where that layer comes nearest to the defect. A formation energy has the Fermi level there, and exchanges atoms with H₂ molecules. Atoms keep their numbers in the clean stack. The near atoms' places count from the defect's centre, with z across the layers. Each is at its periodic image nearest that, so a bond may cross the cell's edge. An IAO charge is an atom's charge in our DFT code's intrinsic atomic orbitals. A distortion includes any shift of whole layers against each other, which so small a cell can exaggerate.", "band_edges_eV": {"HSE06": {"GaN": {"valence": 0.0, "conduction": 3.21}, "amorphous SiO₂": {"valence": -0.99, "conduction": 6.48}}, "HISS": {"GaN": {"valence": 0.0, "conduction": 4.06}, "amorphous SiO₂": {"valence": -1.25, "conduction": 7.3}}, "TASK": {"GaN": {"valence": 0.0, "conduction": 3.11}, "amorphous SiO₂": {"valence": -0.83, "conduction": 7.66}}, "r²SCAN": {"GaN": {"valence": 0.0, "conduction": 2.36}, "amorphous SiO₂": {"valence": -0.71, "conduction": 5.65}}, "G₀W₀ from HSE06, in the bulk crystal, on HSE06's scale, with no like correction to the defect's levels": {"known_error": "G₀W₀'s edges aren't shown to be better than the hybrids'. It has no vertex terms or vibrations, its gap of Si is 1.41 eV, or 26% over the 1.12 measured at room temperature, and a start from r²SCAN made seven crystals' gaps 6 to 15% narrower.", "GaN": {"valence": -0.8, "conduction": 3.11}}}, "lowest held charges as the Fermi level rises through the gap of GaN": {"HSE06": ["+1"], "HISS": ["+1", "−1"], "TASK": ["+1", "−1"], "r²SCAN": ["+1"]}, "charge_transition_levels": [{"charges": "+1/0", "eV": {"HSE06": 4.65, "HISS": 4.98, "TASK": 4.01, "r²SCAN": 3.84}, "against GaN": {"over the conduction edge": ["HSE06", "HISS", "TASK", "r²SCAN"]}, "in_HSE06": {"both_charges_can_be_the_lowest": false, "mass_weighted_distortion_angstrom_root_u": 8.9, "note": "The two charges differ in their bonds, so the distortion and any relaxation energy include that rebonding, which may have a barrier.", "from the edges of GaN, eV": {"over_valence": 4.65, "under_conduction": -1.44}, "from the edges of amorphous SiO₂, eV": {"over_valence": 5.65, "under_conduction": 1.82}, "eV in a cell of twice the area": 4.65}}, {"charges": "+1/−1", "eV": {"HSE06": 3.24, "HISS": 3.65, "TASK": 2.62, "r²SCAN": 2.57}, "against GaN": {"over the conduction edge": ["HSE06", "r²SCAN"], "in the gap": ["HISS", "TASK"]}, "in_HSE06": {"both_charges_can_be_the_lowest": true, "mass_weighted_distortion_angstrom_root_u": 8.6, "note": "The two charges differ in their bonds, so the distortion and any relaxation energy include that rebonding, which may have a barrier.", "from the edges of GaN, eV": {"over_valence": 3.24, "under_conduction": -0.03}, "from the edges of amorphous SiO₂, eV": {"over_valence": 4.23, "under_conduction": 3.24}, "eV in a cell of twice the area": 3.27}}, {"charges": "0/−1", "eV": {"HSE06": 1.82, "HISS": 2.32, "TASK": 1.23, "r²SCAN": 1.3}, "against GaN": {"in the gap": ["HSE06", "HISS", "TASK", "r²SCAN"]}, "in_HSE06": {"both_charges_can_be_the_lowest": false, "mass_weighted_distortion_angstrom_root_u": 2.5, "from the edges of GaN, eV": {"over_valence": 1.82, "under_conduction": 1.39}, "from the edges of amorphous SiO₂, eV": {"over_valence": 2.82, "under_conduction": 4.66}, "at the fixed atoms of charge 0": {"vertical_level_eV": 2.61, "relaxation_energy_eV": 0.79}, "eV in a cell of twice the area": 1.88}}], "U = E(q+1) + E(q−1) − 2E(q), in eV, by q": {"0": {"HSE06": -2.83, "HISS": -2.66, "TASK": -2.78, "r²SCAN": -2.54}}, "charge_states": [{"charge": "+1", "formation_energy_eV": {"HSE06": -2.45, "HISS": -2.87, "r²SCAN": -1.83}, "in_HSE06": {"net_spin_moment_mu_B": 0, "atoms": [{"atom": "H270", "bonds_angstrom": {"O200": 0.976}, "iao_charge": 0.43}], "new_bonds_angstrom": {"O200–H270": 0.98}, "largest_move_of_a_host_atom_angstrom": {"within 5 Å": 0.45, "beyond": 0.27}, "included_correction_for_periodic_images_eV": 0.15, "near_atoms_angstrom": {"O208": [1.29, -1.15, -1.61], "Si189": [-0.08, -0.7, -2.33], "O239": [-0.04, 0.89, -2.39], "O252": [-1.47, -1.24, -1.68], "O216": [-0.24, 1.16, 2.28], "O245": [-0.33, -1.38, 2.47], "O241": [1.39, 2.42, 0.68], "Si166": [0.06, 2.56, 1.62], "O228": [2.22, -1.61, 1.63], "Si194": [0.86, -2.38, 2.05], "O211": [0.48, -3.16, 0.69], "O249": [-1.15, 2.99, 0.7], "Si176": [-0.73, -0.02, 3.25], "H270": [2.94, 1.34, -1.55], "Si183": [2.83, -0.95, -2.04], "Si185": [3.57, -1.33, 0.83], "O200": [3.16, 0.71, -2.26], "O212": [3.61, -1.55, -0.8]}}, "change of HSE06's formation energy in a cell of twice the area, eV": -0.01, "higher_forms_without_the_electronic_search": {"r²SCAN": [{"eV_higher": 0.17, "net_spin_moment_mu_B": 0, "new_bonds_angstrom": {"O239–H270": 0.99}}, {"eV_higher": 0.25, "net_spin_moment_mu_B": 0, "new_bonds_angstrom": {"O239–H270": 0.98}}, {"eV_higher": 0.64, "net_spin_moment_mu_B": 0, "new_bonds_angstrom": {"O211–H270": 1.01}}, {"eV_higher": 0.69, "net_spin_moment_mu_B": 0, "new_bonds_angstrom": {"O208–H270": 1.01}}, {"eV_higher": 0.78, "net_spin_moment_mu_B": 0, "new_bonds_angstrom": {"O241–H270": 0.98}}, {"eV_higher": 1.19, "net_spin_moment_mu_B": 0, "new_bonds_angstrom": {"O228–H270": 1.01}}, {"eV_higher": 4.58, "net_spin_moment_mu_B": 0, "new_bonds_angstrom": {"Si189–H270": 1.46}, "broken_bonds_angstrom": {"N160–Si189": 3.11}}]}}, {"charge": "0", "formation_energy_eV": {"HSE06": 2.2, "HISS": 2.11, "r²SCAN": 2.02}, "in_HSE06": {"net_spin_moment_mu_B": 1, "atoms": [{"atom": "H270", "bonds_angstrom": {"Si189": 1.459}, "iao_charge": -0.16}, {"atom": "N160", "bonds_angstrom": {"Ga143": 1.902, "Ga138": 1.908, "Ga159": 1.932}, "bond_angles_degrees": [116.7, 117.4, 119.7], "iao_charge": -0.58, "iao_charge_in_the_clean_stack": -0.94}, {"atom": "Si189", "bonds_angstrom": {"H270": 1.459, "O239": 1.598, "O208": 1.641, "O252": 1.65}, "bond_angles_degrees": [106.3, 106.3, 108.4, 110.6, 112.5, 112.5], "iao_charge": 1.55, "iao_charge_in_the_clean_stack": 1.73}], "new_bonds_angstrom": {"Si189–H270": 1.46}, "broken_bonds_angstrom": {"N160–Si189": 3.2}, "largest_move_of_a_host_atom_angstrom": {"within 5 Å": 1.06, "beyond": 0.12}, "hirshfeld_spins": {"N160": 0.76}, "hyperfine_couplings_MHz": [{"atom": "N160", "isotope": "N-14", "isotropic": 37.6, "principal_values": [-3.0, -2.9, 118.6]}, {"atom": "Ga138", "isotope": "Ga-69", "isotropic": -108.4, "principal_values": [-110.7, -109.4, -105.0]}, {"atom": "Ga159", "isotope": "Ga-69", "isotropic": -96.0, "principal_values": [-101.9, -97.5, -88.7]}, {"atom": "O208", "isotope": "O-17", "isotropic": -24.3, "principal_values": [-41.0, -16.0, -15.9]}], "localised_orbitals": [{"eV": 2.56, "spin": "down", "filling": 0.0, "share_on_the_near_atoms": 0.84, "largest_shares": {"N160": 0.69}}], "included_correction_for_periodic_images_eV": 0.0, "near_atoms_angstrom": {"H270": [0.0, 0.0, 0.0], "Si189": [-0.14, -0.14, -1.45], "O252": [-1.43, -1.12, -1.75], "O239": [-0.24, 1.27, -2.19], "O208": [1.17, -0.9, -2.08], "O216": [-0.27, 1.19, 2.27], "O245": [-0.39, -1.34, 2.56], "O241": [1.45, 2.53, 0.81], "O211": [0.35, -2.96, 0.66], "Si166": [0.06, 2.6, 1.63], "O228": [2.16, -1.52, 1.68], "Si194": [0.8, -2.31, 2.06], "O249": [-1.08, 3.0, 0.61], "Si176": [-0.76, 0.05, 3.28], "Si183": [2.79, -0.77, -2.16], "O212": [3.32, -1.52, -0.83], "Si185": [3.46, -1.29, 0.77], "N160": [0.07, -1.64, -4.26], "Ga159": [0.07, -3.51, -3.77], "Ga143": [1.71, -0.88, -4.84], "Ga138": [-1.53, -0.85, -4.94]}}, "change of HSE06's formation energy in a cell of twice the area, eV": -0.01, "higher_forms_without_the_electronic_search": {"HSE06": [{"eV_higher": 0.22, "net_spin_moment_mu_B": 1}], "r²SCAN": [{"eV_higher": 0.31, "net_spin_moment_mu_B": 1}]}}, {"charge": "−1", "formation_energy_eV": {"HSE06": 4.02, "HISS": 4.43, "r²SCAN": 3.32}, "in_HSE06": {"net_spin_moment_mu_B": 0, "atoms": [{"atom": "H270", "bonds_angstrom": {"Si189": 1.462}, "iao_charge": -0.18}, {"atom": "N160", "bonds_angstrom": {"Ga138": 1.826, "Ga143": 1.827, "Ga159": 1.849}, "bond_angles_degrees": [115.5, 115.9, 117.7], "iao_charge": -0.95, "iao_charge_in_the_clean_stack": -0.94}, {"atom": "Si189", "bonds_angstrom": {"H270": 1.462, "O239": 1.601, "O208": 1.627, "O252": 1.653}, "bond_angles_degrees": [105.3, 107.9, 108.8, 110.4, 111.4, 112.9], "iao_charge": 1.56, "iao_charge_in_the_clean_stack": 1.73}], "new_bonds_angstrom": {"Si189–H270": 1.46}, "broken_bonds_angstrom": {"N160–Si189": 3.13}, "largest_move_of_a_host_atom_angstrom": {"within 5 Å": 1.08, "beyond": 0.07}, "included_correction_for_periodic_images_eV": 0.03, "near_atoms_angstrom": {"H270": [-0.13, 0.07, 0.03], "Si189": [-0.14, -0.17, -1.41], "O208": [1.25, -0.93, -1.8], "O252": [-1.45, -1.14, -1.68], "O239": [-0.21, 1.21, -2.21], "O216": [-0.26, 1.21, 2.3], "O245": [-0.35, -1.33, 2.55], "O241": [1.46, 2.54, 0.82], "O211": [0.32, -2.98, 0.65], "Si166": [0.06, 2.61, 1.63], "O228": [2.19, -1.58, 1.62], "Si194": [0.82, -2.32, 2.03], "O249": [-1.09, 3.0, 0.62], "Si176": [-0.74, 0.05, 3.28], "Si183": [2.82, -0.78, -2.12], "Si185": [3.52, -1.31, 0.75], "O212": [3.49, -1.53, -0.86], "N160": [0.05, -1.6, -4.19], "Ga159": [0.06, -3.4, -3.8], "Ga143": [1.63, -0.92, -4.82], "Ga138": [-1.46, -0.9, -4.93]}}, "change of HSE06's formation energy in a cell of twice the area, eV": 0.05, "higher_forms_without_the_electronic_search": {"r²SCAN": [{"eV_higher": 0.59, "net_spin_moment_mu_B": 0, "new_bonds_angstrom": {"Si183–H270": 1.46}, "broken_bonds_angstrom": {"N148–Si183": 3.25}}, {"eV_higher": 0.91, "net_spin_moment_mu_B": 0, "new_bonds_angstrom": {"Ga157–Si189": 2.43, "O239–H270": 0.96}, "broken_bonds_angstrom": {"Ga157–O239": 3.39, "N160–Si189": 2.77}}, {"eV_higher": 1.49, "net_spin_moment_mu_B": 0, "new_bonds_angstrom": {"Si167–H270": 1.45}}, {"eV_higher": 1.66, "net_spin_moment_mu_B": 0, "new_bonds_angstrom": {"Si166–H270": 1.5}}, {"eV_higher": 1.73, "net_spin_moment_mu_B": 0, "new_bonds_angstrom": {"Si194–H270": 1.49}}, {"eV_higher": 2.02, "net_spin_moment_mu_B": 0, "new_bonds_angstrom": {"Si193–H270": 1.51}}]}}], "agreement_of_the_functionals": {"formation_energies_of_one_sign": "3 of 3"}, "run_times": ["r²SCAN relaxation in our DFT code, 22 runs (269 to 270 atoms): 61 to 690 s each on 16 vCPUs (AMD EPYC, Intel Xeon, Intel Xeon 6975P-C).", "search of the defect's forms with the learned potential PET-MAD, 2 runs (270 atoms): 291 to 507 s each on 16 vCPUs (AMD EPYC).", "r²SCAN single point with a search for lower states in our DFT code, 4 runs (269 to 270 atoms): 144 to 390 s each on 16 vCPUs (AMD EPYC, AMD EPYC 9755, Intel Xeon).", "r²SCAN rough single points on the proposed forms in our DFT code, 4 runs (270 atoms): 87 to 240 s each on 16 vCPUs (AMD EPYC 9755, AMD EPYC 9R45, Intel Xeon 6975P-C, Intel Xeon Platinum 8488C).", "relaxations with a learned potential, and not DFT, 6 runs (270 atoms): 6 to 13 s each on one shared H100.", "r²SCAN relaxation in our DFT code, 12 runs (270 atoms): 11 to 20 s each on one H100.", "HSE06 relaxation in our DFT code (269 atoms): 459 s on 16 vCPUs (AMD EPYC).", "HSE06 single point with a search for lower states in our DFT code (269 atoms): 43 s on one H200.", "HSE06 relaxation in our DFT code, 9 runs (270 to 539 atoms): 16 to 88 s each on one H100.", "HSE06 single point with a search for lower states in our DFT code, 5 runs (270 atoms): 41 to 49 s each on one H100.", "r²SCAN single point with a search for lower states in our DFT code (270 atoms): 16 s on one H100.", "HISS single point with a search for lower states in our DFT code, 2 runs (270 atoms): 980 to 2,763 s each on 32 vCPUs (AMD EPYC, Intel Xeon).", "HISS single point with a search for lower states in our DFT code (269 atoms): 66 s on one H200.", "HISS single point with a search for lower states in our DFT code (270 atoms): 65 s on one H100.", "TASK single point with a search for lower states in our DFT code, 3 runs (269 to 270 atoms): 142 to 243 s each on 16 vCPUs (AMD EPYC).", "TASK single point with a search for lower states in our DFT code (270 atoms): 19 s on one H100.", "HSE06 relaxation in our DFT code (538 atoms): 42 s on one H200."]}